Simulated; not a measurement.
{"material": "amorphous SiO₂/largely crystalline HfO₂ with an oxide layer of 75% Sr and 25% Ti", "family": "dipole layers between amorphous silica and largely crystalline hafnia", "design": {"dopant": "Ti", "codopant": "Sr", "share": 75}, "added_cations_1e14_per_cm2": {"Sr": 5.44, "Ti": 1.81}, "method": "Learned potentials made this structure. NEP89 quenched the two films, and PET-MAD relaxed them, and then, with every mass set to 25 u, melted the middle of the stack at 5000 K, held it at 3200 K for 4.5 ps, cooled it to 1400 K in 9 ps and then to 100 K, and relaxed it. r²SCAN at 500 eV (PAW, Γ point, dipole correction) then relaxed it for up to 12 steps, towards 0.12 eV/Å. Atoms tagged 0 stayed where the potentials put them, and those tagged 2 moved as one body. The undoped stacks' and crystalline oxides' values were calculated beforehand in the DFT code, with the same PAW files. A threshold shift is the vacuum step of a blank, which is the same stack with a layer of HfO₂, less this stack's.", "check_against_measurements": "This method missed its check: for six elements, differences between mean shifts were 0.32 V off, where 0.25 was allowed and predicting no change gives 0.44. That supports a large change's direction, and not its size. The other quantities are unchecked. Measured with Sr alone, in other stacks: the most negative of five caps of unknown dose (Kirsch et al., Applied Physics Letters, 2008), whose shifts were 0.25 to 0.6 V in size (Sivasubramani et al., VLSI Symposium 2007). Measured with Ti alone, in other stacks: about +0.25 V for 1 nm of its oxide (Maeng et al., Applied Physics Letters 96, 082905, 2010).", "limits": "There is no silicon channel, gate metal or fixed charge, and the layer was put at the interface by hand. The potentials have no explicit long-range electrostatics. PET-MAD's energies favour large dipoles more than r²SCAN's do, so it probably exaggerates differences between layers. The slab's free faces can set its gap. The melt's height is fixed by an assumed volume for each oxide, which the added thickness mostly repeats.", "note": "This is one small glass. Its step scatters from glass to glass by 0.6 to 1.2 V, depending on the layer, so only the mean of many is a prediction. A state's shares are as the DFT code divides it among the atoms, and another division would give other shares.", "zero_of_the_shifts": "The blank only adds HfO₂ to HfO₂, which should shift nothing, yet its vacuum step lies 0.26 ± 0.05 V from that of the stack with no layer, for an unknown cause. So the zero of these shifts is unsure by about that much, and those from the blank were mostly more negative than the measured ones.", "threshold_shift_of_all_cells_V": {"mean": -0.927, "standard_error": 0.08, "cells": 128, "mean_from_the_stack_with_no_layer": -0.662}, "r2SCAN": {"vacuum_step_hafnia_less_silica_eV": -0.468, "slab_gap_eV": 3.037, "highest_filled_state_shares": {"O": 0.92, "Si": 0.01, "Hf": 0.06, "Sr": 0.0, "Ti": 0.01}, "lowest_empty_state_shares": {"O": 0.18, "Si": 0.0, "Hf": 0.03, "Sr": 0.0, "Ti": 0.78}, "threshold_shift_V": -1.057, "largest_force_left_eV_per_angstrom": 0.051, "dopants": {"Sr": {"effective_coordination_number": 4.82, "oxygen_bond_angstrom": 2.48, "share_of_its_oxygens_on_Si": 0.41, "share_of_its_oxygens_on_Hf": 0.5}, "Ti": {"effective_coordination_number": 3.91, "oxygen_bond_angstrom": 1.838, "share_of_its_oxygens_on_Si": 0.11, "share_of_its_oxygens_on_Hf": 0.67}}, "Si_O_Si_bridges": 45, "oxygens_on_one_Si": 6, "O_O_bonds": 0}, "structure_from_the_learned_potentials": {"cell_angstrom": [10.5, 10.5, 29.0], "elements": "O Si Si O O O Si O O O O Si O Si Si O Si Si O O O Si Si O O O O O O O O O Si O O O Si Si O O O Si O O O O Si O Si O Si O O O O Si O O Si Si O O Si Si O O Si O Si O O O Hf O O Hf O O Hf O O O Hf Hf Hf O O Hf O O Hf O O Hf O O O Hf O O O O O O Hf Hf O O O O O O O O O O O Hf Hf O O O O O O Hf Hf O O Hf O O Hf Hf Hf O O O O Hf O Hf Hf Hf Sr Sr Sr O Ti Sr O Sr O Sr O O O O Ti O O O", "tags": "110111100111101011111011101101111001010000000011000001100111110010010000122122112221122122111222111111122111211212221221112122122211222221111221111111111111111111", "positions_angstrom": [[1.413, 2.59, 9.776], [1.644, 7.994, 9.38], [0.545, 3.571, 8.825], [0.115, 0.519, 13.987], [0.014, 4.679, 9.878], [8.781, 2.572, 14.075], [5.741, 2.969, 11.039], [4.433, 6.752, 5.238], [5.133, 9.379, 5.734], [8.682, 9.365, 10.582], [4.832, 5.502, 9.467], [10.377, 2.105, 13.897], [8.321, 0.675, 12.43], [8.955, 9.348, 6.875], [5.423, 8.839, 11.62], [5.259, 4.156, 5.294], [9.974, 6.081, 10.534], [8.316, 9.594, 12.143], [1.602, 9.084, 12.932], [5.309, 1.637, 10.204], [6.239, 7.219, 14.881], [8.358, 6.497, 8.128], [2.551, 9.768, 11.792], [6.775, 2.725, 12.285], [0.44, 2.57, 12.421], [4.256, 7.725, 7.675], [8.603, 6.434, 9.704], [9.746, 5.996, 12.063], [6.817, 6.023, 8.052], [4.378, 3.467, 11.678], [9.386, 8.872, 13.114], [6.821, 9.055, 12.524], [6.003, 0.435, 9.4], [9.848, 2.943, 7.851], [9.446, 10.3, 8.089], [5.178, 7.292, 11.652], [4.066, 5.213, 5.672], [0.886, 1.741, 11.066], [5.896, 3.523, 7.704], [5.955, 1.586, 5.779], [10.474, 4.151, 5.561], [6.244, 3.152, 6.158], [1.408, 8.662, 7.912], [2.59, 8.597, 5.671], [10.284, 9.016, 5.949], [8.441, 7.936, 7.448], [7.53, 1.761, 13.335], [10.14, 0.948, 10.4], [6.064, 0.06, 6.392], [7.864, 3.404, 5.972], [1.165, 8.214, 6.378], [2.559, 4.74, 5.224], [1.379, 4.453, 7.728], [7.571, 0.876, 9.4], [2.106, 0.811, 11.598], [1.242, 4.994, 6.176], [0.971, 6.608, 6.207], [2.598, 6.655, 9.379], [0.253, 9.39, 13.871], [8.993, 0.14, 9.597], [5.735, 9.546, 10.19], [6.661, 3.978, 10.104], [9.262, 3.897, 6.636], [3.867, 6.323, 8.465], [2.375, 9.053, 10.354], [5.434, 0.229, 7.892], [4.122, 8.143, 6.077], [0.348, 7.404, 10.068], [6.134, 4.733, 8.766], [9.126, 5.378, 7.278], [7.634, 10.082, 6.235], [3.843, 5.244, 7.271], [3.868, 0.308, 17.868], [5.55, 7.69, 21.959], [5.548, 10.413, 21.765], [0.244, 5.702, 18.473], [9.049, 7.689, 21.957], [7.301, 5.203, 23.72], [9.055, 4.151, 15.972], [3.752, 2.049, 20.107], [9.052, 10.412, 21.766], [0.298, 2.762, 23.77], [9.049, 3.91, 23.347], [9.066, 2.937, 19.641], [7.277, 0.429, 18.316], [3.798, 5.204, 23.72], [9.047, 2.439, 21.957], [3.796, 5.901, 18.3], [3.798, 8.012, 23.772], [7.299, 2.762, 23.776], [9.076, 8.194, 19.832], [0.1, 9.348, 19.346], [1.929, 7.012, 18.124], [9.05, 9.159, 23.349], [0.3, 8.011, 23.772], [0.3, 10.454, 23.723], [5.588, 9.658, 17.95], [1.873, 2.798, 19.695], [8.155, 10.086, 16.83], [5.184, 4.521, 18.736], [8.856, 1.827, 18.04], [7.439, 9.384, 19.65], [8.996, 4.467, 18.07], [0.298, 5.204, 23.72], [2.05, 3.909, 23.347], [7.211, 5.565, 18.528], [8.883, 5.463, 14.753], [5.664, 6.999, 18.155], [7.299, 10.452, 23.723], [2.214, 9.604, 17.82], [5.592, 1.703, 18.126], [9.051, 5.163, 21.763], [7.349, 4.059, 19.882], [2.05, 10.412, 21.766], [5.55, 5.164, 21.764], [5.55, 2.438, 21.96], [9.028, 6.919, 18.29], [5.55, 3.91, 23.347], [7.299, 6.574, 22.247], [3.943, 6.161, 16.308], [7.315, 1.6, 20.156], [0.288, 1.661, 20.137], [2.05, 2.438, 21.958], [0.34, 6.938, 20.182], [3.799, 2.762, 23.773], [3.799, 1.323, 22.248], [5.642, 2.869, 19.752], [7.3, 8.011, 23.774], [2.048, 5.163, 21.764], [2.049, 9.159, 23.348], [1.998, 1.906, 17.812], [3.805, 6.979, 20.053], [0.298, 6.574, 22.246], [5.55, 9.16, 23.349], [0.298, 1.323, 22.247], [2.049, 7.69, 21.956], [3.799, 10.453, 23.724], [5.286, 4.849, 13.984], [0.48, 4.871, 16.588], [1.978, 8.524, 19.537], [0.291, 4.131, 19.75], [7.298, 1.324, 22.249], [3.799, 6.574, 22.246], [5.56, 8.382, 19.626], [7.561, 6.219, 12.958], [4.481, 2.426, 14.038], [0.019, 0.104, 17.159], [3.979, 10.48, 15.963], [5.597, 5.722, 15.504], [3.668, 5.606, 11.976], [6.978, 4.834, 16.552], [6.294, 9.51, 15.477], [0.366, 2.725, 15.316], [2.682, 8.244, 15.876], [2.379, 4.374, 18.336], [6.515, 1.192, 14.386], [0.493, 8.832, 15.312], [7.243, 6.895, 20.18], [1.791, 3.431, 16.62], [3.094, 3.497, 15.576], [3.812, 9.502, 19.697], [4.116, 9.666, 12.265]]}, "structure_after_r2SCAN": {"cell_angstrom": [10.5, 10.5, 29.0], "elements": "O Si Si O O O Si O O O O Si O Si Si O Si Si O O O Si Si O O O O O O O O O Si O O O Si Si O O O Si O O O O Si O Si O Si O O O O Si O O Si Si O O Si Si O O Si O Si O O O Hf O O Hf O O Hf O O O Hf Hf Hf O O Hf O O Hf O O Hf O O O Hf O O O O O O Hf Hf O O O O O O O O O O O Hf Hf O O O O O O Hf Hf O O Hf O O Hf Hf Hf O O O O Hf O Hf Hf Hf Sr Sr Sr O Ti Sr O Sr O Sr O O O O Ti O O O", "tags": "110111100111101011111011101101111001010000000011000001100111110010010000122122112221122122111222111111122111211212221221112122122211222221111221111111111111111111", "positions_angstrom": [[1.406, 2.557, 9.732], [1.64, 7.986, 9.369], [0.545, 3.571, 8.825], [0.079, 0.598, 13.889], [0.019, 4.673, 9.878], [8.693, 2.519, 13.955], [5.636, 2.981, 11.016], [4.433, 6.752, 5.238], [5.133, 9.379, 5.734], [8.669, 9.306, 10.526], [4.848, 5.516, 9.447], [10.291, 2.181, 13.781], [8.183, 0.638, 12.294], [8.955, 9.348, 6.875], [5.319, 8.791, 11.596], [5.259, 4.156, 5.294], [9.989, 6.086, 10.518], [8.238, 9.55, 12.069], [1.557, 9.123, 12.941], [5.253, 1.638, 10.176], [6.379, 7.241, 14.566], [8.358, 6.497, 8.128], [2.511, 9.784, 11.783], [6.641, 2.704, 12.276], [0.382, 2.63, 12.322], [4.256, 7.725, 7.675], [8.59, 6.398, 9.709], [9.776, 6.031, 12.046], [6.817, 6.023, 8.052], [4.267, 3.481, 11.627], [9.322, 8.92, 13.085], [6.765, 8.958, 12.418], [5.959, 0.419, 9.412], [9.848, 2.943, 7.851], [9.446, 10.3, 8.089], [4.942, 7.272, 11.645], [4.066, 5.213, 5.672], [0.858, 1.739, 11.024], [5.896, 3.523, 7.704], [5.955, 1.586, 5.779], [10.474, 4.151, 5.561], [6.244, 3.152, 6.158], [1.408, 8.662, 7.912], [2.59, 8.597, 5.671], [10.284, 9.016, 5.949], [8.441, 7.936, 7.448], [7.445, 1.71, 13.254], [10.114, 0.92, 10.393], [6.064, 0.06, 6.392], [7.864, 3.404, 5.972], [1.165, 8.214, 6.378], [2.559, 4.74, 5.224], [1.379, 4.453, 7.728], [7.533, 0.836, 9.412], [2.069, 0.826, 11.596], [1.242, 4.994, 6.176], [0.971, 6.608, 6.207], [2.576, 6.654, 9.334], [0.168, 9.461, 13.826], [8.966, 0.115, 9.59], [5.639, 9.525, 10.174], [6.628, 3.975, 10.121], [9.262, 3.897, 6.636], [3.867, 6.323, 8.465], [2.331, 9.059, 10.358], [5.434, 0.229, 7.892], [4.122, 8.143, 6.077], [0.318, 7.406, 10.007], [6.134, 4.733, 8.766], [9.126, 5.378, 7.278], [7.634, 10.082, 6.235], [3.843, 5.244, 7.271], [3.795, 0.788, 17.568], [5.505, 8.17, 21.566], [5.504, 10.893, 21.373], [0.177, 6.21, 18.075], [9.004, 8.169, 21.565], [7.256, 5.683, 23.328], [8.949, 4.226, 15.886], [3.714, 2.478, 19.719], [9.007, 10.893, 21.373], [0.254, 3.243, 23.378], [9.004, 4.39, 22.954], [9.034, 3.451, 19.29], [7.217, 0.912, 17.96], [3.754, 5.684, 23.328], [9.002, 2.919, 21.565], [3.739, 6.354, 17.914], [3.754, 8.492, 23.38], [7.254, 3.242, 23.383], [9.029, 8.7, 19.438], [0.097, 9.815, 19.039], [1.9, 7.437, 17.739], [9.006, 9.64, 22.956], [0.255, 8.492, 23.379], [0.255, 10.934, 23.33], [5.555, 10.157, 17.62], [1.847, 3.269, 19.301], [8.234, 10.413, 16.671], [5.116, 5.029, 18.482], [8.731, 2.46, 17.551], [7.376, 9.876, 19.328], [8.943, 5.009, 17.847], [0.253, 5.684, 23.328], [2.005, 4.39, 22.954], [7.138, 6.021, 18.238], [8.649, 5.261, 14.445], [5.624, 7.497, 17.747], [7.254, 10.932, 23.33], [2.202, 10.018, 17.491], [5.532, 2.205, 17.731], [9.006, 5.643, 21.37], [7.287, 4.516, 19.583], [2.005, 10.892, 21.373], [5.505, 5.644, 21.372], [5.505, 2.919, 21.567], [8.977, 7.436, 17.892], [5.505, 4.39, 22.955], [7.254, 7.055, 21.854], [3.942, 6.507, 15.917], [7.3, 2.063, 19.746], [0.232, 2.151, 19.706], [2.005, 2.918, 21.565], [0.286, 7.392, 19.788], [3.755, 3.243, 23.38], [3.754, 1.803, 21.856], [5.592, 3.332, 19.381], [7.255, 8.491, 23.382], [2.004, 5.643, 21.371], [2.005, 9.639, 22.955], [2.059, 2.319, 17.439], [3.754, 7.449, 19.668], [0.254, 7.054, 21.853], [5.505, 9.64, 22.956], [0.253, 1.804, 21.855], [2.004, 8.17, 21.563], [3.754, 10.934, 23.331], [5.346, 4.824, 13.858], [0.37, 5.13, 16.278], [1.958, 8.952, 19.202], [0.301, 4.619, 19.349], [7.254, 1.804, 21.856], [3.754, 7.055, 21.854], [5.517, 8.856, 19.28], [7.448, 6.053, 12.63], [4.416, 2.344, 14.029], [0.049, 0.546, 16.868], [3.876, 10.975, 15.651], [5.626, 5.849, 15.27], [3.526, 5.514, 12.382], [6.893, 5.014, 16.428], [6.465, 9.436, 15.412], [0.278, 2.844, 15.179], [2.711, 8.688, 15.548], [2.415, 4.772, 17.901], [6.471, 1.102, 14.323], [0.406, 8.962, 15.289], [7.192, 7.387, 19.806], [1.745, 3.832, 16.205], [2.802, 3.946, 14.883], [3.778, 9.974, 19.369], [4.068, 9.689, 12.278]]}, "run_times": ["melt and quench of 2 cells with the learned potential PET-MAD, 64 runs (162 atoms): 2,042 to 5,028 s each on 4 vCPUs (AMD EPYC, Intel Xeon).", "r²SCAN relaxation, 128 runs (162 atoms): 118 to 1,230 s each on 16 vCPUs (AMD EPYC, Intel Xeon).", "HSE06 single point, 4 runs (162 atoms): 370 to 527 s each on 16 vCPUs (AMD EPYC)."]}